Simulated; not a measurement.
{"formula": "Ca2InVO6", "space_group": "P2_1/c", "property": "large polarons", "method": {"name": "r²SCAN, by Fröhlich's model and Feynman's solution of it, from the band masses, the Born charges and the vibrations at Γ", "program": "dft", "known_error": "In our tests on six simple semiconductors and halides, the electrons' coupling lay within 20% of the value that follows from measurements in five (listed by Devreese, arXiv:cond-mat/0004497) and was half of it in CuCl (whose measured phonon we took from memory), and holes, edges of d or f bands and compounds of Pb, Bi or Po weren't tested."}, "notes": ["Spin–orbit coupling is left out. Where an edge is made of the levels of In, other than s levels, it can change that carrier's mass severalfold, and the other values change with the mass.", "Masses are in electron masses, at the polar phonons' energy from each band edge, and α is the Fröhlich coupling. The model leaves out short-range forces, which can trap a carrier whatever its α.", "Here k is in the reciprocal vectors of the cell that is given.", "The remaining notes are on the crystal's structure and ground state.", "In our tests on thirteen oxides of pentavalent V, the gap in r²SCAN was from 13% narrower than the measured one to 30% wider, and more often wider."], "structure": {"cell": {"a": 5.404, "b": 5.593, "c": 9.45, "beta": 125.08}, "sites": [["Ca", "4e", 0.2346, 0.0553, 0.7485], ["In", "2a", 0, 0, 0], ["V", "2d", 0.5, 0, 0.5], ["O", "4e", 0.172, 0.1861, 0.4534], ["O", "4e", 0.2641, 0.7207, 0.446], ["O", "4e", 0.3634, 0.0323, 0.2677]], "relaxed_in": "r²SCAN", "starting_structure": "a guess, made by putting other elements into a known structure and scaling its cell"}, "values": {"electron_frohlich_coupling": null, "electron_polaron_binding_meV": null, "electron_polaron_mass_m_e": null, "hole_frohlich_coupling": null, "hole_polaron_binding_meV": null, "hole_polaron_mass_m_e": null, "mean_longitudinal_polar_phonon_meV": 75}, "ground_state": {"method": "r²SCAN", "program": "dft", "energy_above_hull_meV_per_atom": 89, "magnetic_order": "none"}, "notes_on_the_results": {"notes": ["ε∞ is 5.58 and ε₀ is 50.4, and 1/ε∞ − 1/ε₀, as a mean over directions, is 0.159. The longitudinal polar modes that screen most lie between 53 and 90 meV.", "Electrons, at Γ: the conductivity mass is 1.9, and α uses ⟨√m⟩² = 2.1. Summed over the polar modes, α is 3.13, and with a mean phonon of 75 meV the length √(ħ/2mω) is 4.9 Å. The polaron is bound by 246 meV, and its mass is 4.0. By direction and band, the masses run from about 1.3 to 5.0 or more, so one mass stands for them only roughly. So heavy a carrier, with so short a length, may really be a small polaron, which this model doesn't describe. None of these numbers for the electrons counts as a value, since in r²SCAN another valley at a point near k = (0.5, 0, −1), or a flat stretch of the band, lies within 0.05 eV of their edge, and the model leaves that out.", "Holes, at the zone-boundary point k = (0.5, 0, −1): the conductivity mass is 0.69, and α uses ⟨√m⟩² = 3.0. Summed over the polar modes, α is 3.76, and with a mean phonon of 75 meV the length √(ħ/2mω) is 4.1 Å. That is only a few atomic spacings, so the model's values are rough, and the carrier may well trap itself and hop. The polaron is bound by 299 meV, and its mass is 1.5. By direction and band, the masses run from about 0.75 to 12 or more, so one mass stands for them only roughly. None of these numbers for the holes counts as a value, since in some directions their band turns back short of the energy at which its mass is fitted, which can make the conductivity mass several times too light, and since in r²SCAN another valley at a point near k = (0.24, 0.31, −0.33), or a flat stretch of the band, lies within 0.05 eV of their edge, and the model leaves that out."]}, "run_times": {"this_property": ["r²SCAN DFPT Γ-point phonons, permittivity and Born charges with their ground state (20 atoms, 72 k-points, further k-points of its own for the field's response): 2.5 min on 16 vCPUs (Intel Xeon).", "r²SCAN single point with band energies, 2 runs (20 atoms, 36 k-points, bands at 105 k-points): 10 to 27 s each on 16 vCPUs (Intel Xeon).", "r²SCAN single point with band energies, 5 runs (20 atoms, 36 k-points): from 6 s (bands at 15 k-points) to 13 s (bands at 35 k-points) on 4 vCPUs (AMD EPYC), summing to 44 s.", "Together these used 53 vCPU-minutes."]}}